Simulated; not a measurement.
{"formula": "WAl4", "space_group": "Cm", "property": "cell", "units": {"volume": "Å³ per atom", "a": "Å", "b": "Å", "c": "Å", "β": "degrees"}, "notes": ["A calculated cell leaves out zero-point and thermal expansion, unless its method names them.", "The starting structure is a calculated one from the Materials Project, with 15 atoms in the primitive cell.", "Each ground state has the lowest of a few collinear magnetic orders, which needn't be the real crystal's.", "A method without structure_from relaxed the crystal itself. Its time sums all of its runs on this crystal, with any search of magnetic orders. A method with structure_from starts from that ground state, whose runs its time leaves out, and so does one with relaxed_again_from, which then relaxes the crystal by its own method. Runs on elements and free atoms, which many crystals share, are mostly left out too. Machines differ, so like runs' times can differ severalfold. K-points are counted before symmetry."], "calculated": {"learned potentials": [{"method": "MACE-MPA-0 (a learned potential that was trained on PBE), at its own relaxed structure and not DFT's", "program": "UPET 0.3.1; MACE 0.3.16; ASE 3.30", "calculation": "a look by learned potentials", "values": {"volume": 15.86}, "vCPU_hours": 0.34, "longest_run": "The learned potentials MACE-MPA-0, PET-MAD, PET-OMat and PET-OMATPES, relaxation in each (42 atoms): 51 s on 4 vCPUs (AMD EPYC)", "time_is_shared_with": ["PET-MAD", "PET-OMATPES", "PET-OMat"]}, {"method": "PET-MAD (a learned potential that was trained on r²SCAN), at its own relaxed structure and not DFT's", "program": "UPET 0.3.1; MACE 0.3.16; ASE 3.30", "calculation": "a look by learned potentials", "values": {"volume": 15.91}, "vCPU_hours": 0.34, "longest_run": "The learned potentials MACE-MPA-0, PET-MAD, PET-OMat and PET-OMATPES, relaxation in each (42 atoms): 51 s on 4 vCPUs (AMD EPYC)", "time_is_shared_with": ["PET-OMATPES", "PET-OMat", "MACE-MPA-0"]}, {"method": "PET-OMat (a learned potential that was trained on PBE), at its own relaxed structure and not DFT's", "program": "UPET 0.3.1; MACE 0.3.16; ASE 3.30", "calculation": "a look by learned potentials", "values": {"volume": 16.11}, "vCPU_hours": 0.34, "longest_run": "The learned potentials MACE-MPA-0, PET-MAD, PET-OMat and PET-OMATPES, relaxation in each (42 atoms): 51 s on 4 vCPUs (AMD EPYC)", "time_is_shared_with": ["PET-MAD", "PET-OMATPES", "MACE-MPA-0"]}, {"method": "PET-OMATPES (a learned potential that was trained on r²SCAN), at its own relaxed structure and not DFT's", "program": "UPET 0.3.1; MACE 0.3.16; ASE 3.30", "calculation": "a look by learned potentials", "values": {"volume": 15.79}, "vCPU_hours": 0.34, "longest_run": "The learned potentials MACE-MPA-0, PET-MAD, PET-OMat and PET-OMATPES, relaxation in each (42 atoms): 51 s on 4 vCPUs (AMD EPYC)", "time_is_shared_with": ["PET-MAD", "PET-OMat", "MACE-MPA-0"]}], "the local density approximation": [{"method": "LDA", "program": "our DFT code", "values": {"volume": 15.5, "a": 5.204, "b": 17.553, "c": 5.167, "β": 99.92}, "magnetic_order": "none", "vCPU_hours": 0.3, "longest_run": "Our DFT code, LDA single point with band energies (15 atoms, 224 k-points, bands at 346 k-points): 26 s on 16 vCPUs (AMD EPYC)"}], "GGAs": [{"method": "AM05", "program": "VASP 6.6.1", "values": {"volume": 15.75, "a": 5.236, "b": 17.646, "c": 5.191, "β": 99.87}, "magnetic_order": "none"}, {"method": "BLYP", "program": "our DFT code", "values": {"volume": 16.86, "a": 5.341, "b": 18.108, "c": 5.318, "β": 100.34}, "magnetic_order": "none", "vCPU_hours": 1.2, "longest_run": "Our DFT code, BLYP single point (30 atoms, 96 k-points, spin-polarised, light settings): 51 s on 16 vCPUs (Intel Xeon)"}, {"method": "PBE", "program": "VASP 6.6.1", "values": {"volume": 16.18, "a": 5.279, "b": 17.816, "c": 5.242, "β": 100.03}, "magnetic_order": "none"}, {"method": "PBE", "program": "our DFT code", "values": {"volume": 16.19, "a": 5.279, "b": 17.821, "c": 5.243, "β": 99.98}, "magnetic_order": "none", "vCPU_hours": 0.27, "longest_run": "Our DFT code, PBE single point with band energies (15 atoms, 224 k-points, bands at 346 k-points): 22 s on 16 vCPUs (AMD EPYC)"}, {"method": "PBEsol", "program": "our DFT code", "values": {"volume": 15.84, "a": 5.243, "b": 17.684, "c": 5.203, "β": 99.91}, "magnetic_order": "none", "vCPU_hours": 0.38, "longest_run": "Our DFT code, PBEsol relaxation (15 atoms, 216 k-points, 6 steps): 31 s on 16 vCPUs (AMD EPYC)"}, {"method": "PBEsol", "program": "VASP 6.6.1", "values": {"volume": 15.84, "a": 5.243, "b": 17.683, "c": 5.203, "β": 99.95}, "magnetic_order": "none"}, {"method": "revPBE", "program": "our DFT code", "values": {"volume": 16.4, "a": 5.302, "b": 17.899, "c": 5.266, "β": 99.99}, "magnetic_order": "none", "vCPU_hours": 0.77, "longest_run": "Our DFT code, revPBE single point (15 atoms, 162 k-points, spin-polarised, light settings): 25 s on 16 vCPUs (Intel Xeon)"}, {"method": "RPBE", "program": "our DFT code", "values": {"volume": 16.47, "a": 5.309, "b": 17.924, "c": 5.273, "β": 100}, "magnetic_order": "none", "vCPU_hours": 0.68, "longest_run": "Our DFT code, RPBE single point (30 atoms, 72 k-points, spin-polarised, light settings): 24 s on 16 vCPUs (AMD EPYC)"}], "GGAs with dispersion forces": [{"method": "BEEF-vdW", "program": "VASP 6.6.1", "values": {"volume": 16.11, "a": 5.272, "b": 17.789, "c": 5.232, "β": 99.97}, "magnetic_order": "none"}, {"method": "optB86b-vdW", "program": "VASP 6.6.1", "values": {"volume": 16.05, "a": 5.265, "b": 17.77, "c": 5.227, "β": 100.02}, "magnetic_order": "none"}, {"method": "optB88-vdW", "program": "VASP 6.6.1", "values": {"volume": 16.25, "a": 5.282, "b": 17.855, "c": 5.251, "β": 100.15}, "magnetic_order": "none"}, {"method": "PBE+D3", "program": "our DFT code", "values": {"volume": 15.63, "a": 5.22, "b": 17.612, "c": 5.177, "β": 99.8}, "magnetic_order": "none", "vCPU_hours": 0.26, "longest_run": "Our DFT code, PBE+D3 single point with band energies (15 atoms, 224 k-points, bands at 346 k-points): 19 s on 16 vCPUs (Intel Xeon)"}, {"method": "rev-vdW-DF2", "program": "VASP 6.6.1", "values": {"volume": 16.08, "a": 5.267, "b": 17.78, "c": 5.23, "β": 100.04}, "magnetic_order": "none"}, {"method": "revPBE+D3", "program": "our DFT code", "values": {"volume": 15.36, "a": 5.192, "b": 17.507, "c": 5.141, "β": 99.66}, "magnetic_order": "none", "vCPU_hours": 0.34, "longest_run": "Our DFT code, revPBE+D3 relaxation (15 atoms, 216 k-points, 7 steps): 33 s on 16 vCPUs (AMD EPYC)"}, {"method": "rVV10", "program": "VASP 6.6.1", "values": {"volume": 16.27, "a": 5.289, "b": 17.847, "c": 5.249, "β": 100}, "magnetic_order": "none"}, {"method": "vdW-DF-cx", "program": "VASP 6.6.1", "values": {"volume": 15.96, "a": 5.256, "b": 17.729, "c": 5.217, "β": 100}, "magnetic_order": "none"}, {"method": "vdW-DF2", "program": "VASP 6.6.1", "values": {"volume": 16.91, "a": 5.349, "b": 18.118, "c": 5.321, "β": 100.31}, "magnetic_order": "none"}, {"method": "vdW-DF3-opt2", "program": "VASP 6.6.1", "values": {"volume": 16.02, "a": 5.26, "b": 17.757, "c": 5.226, "β": 100.08}, "magnetic_order": "none"}], "meta-GGAs": [{"method": "LAK", "program": "VASP 6.6.1", "values": {"volume": 15.95, "a": 5.254, "b": 17.728, "c": 5.214, "β": 99.79}, "magnetic_order": "none"}, {"method": "MS2", "program": "VASP 6.6.1", "values": {"volume": 15.8, "a": 5.234, "b": 17.684, "c": 5.203, "β": 100.09}, "magnetic_order": "none"}, {"method": "OFR2", "program": "VASP 6.6.1", "values": {"volume": 15.77, "a": 5.235, "b": 17.653, "c": 5.196, "β": 99.9}, "magnetic_order": "none"}, {"method": "revTPSS", "program": "VASP 6.6.1", "values": {"volume": 15.77, "a": 5.238, "b": 17.655, "c": 5.194, "β": 99.88}, "magnetic_order": "none"}, {"method": "r²SCAN", "program": "our DFT code", "values": {"volume": 15.85, "a": 5.242, "b": 17.69, "c": 5.201, "β": 99.76}, "magnetic_order": "none", "vCPU_hours": 0.9, "longest_run": "Our DFT code, r²SCAN single point with band energies (15 atoms, 224 k-points, bands at 346 k-points): 26 s on 16 vCPUs (AMD EPYC)"}, {"method": "r²SCAN", "program": "VASP 6.6.1", "values": {"volume": 15.8, "a": 5.238, "b": 17.673, "c": 5.196, "β": 99.78}, "magnetic_order": "none"}, {"method": "r²SCAN", "program": "ABINIT 10.8.3", "values": {"volume": 15.87, "a": 5.244, "b": 17.699, "c": 5.206, "β": 99.88}, "magnetic_order": "none"}, {"method": "r²SCAN+D3", "program": "our DFT code", "values": {"volume": 15.6, "a": 5.216, "b": 17.6, "c": 5.17, "β": 99.64}, "magnetic_order": "none", "vCPU_hours": 0.92, "longest_run": "Our DFT code, r²SCAN+D3 single point (30 atoms, 96 k-points, spin-polarised, light settings): 49 s on 16 vCPUs (Intel Xeon)"}, {"method": "r²SCAN+D4", "program": "our DFT code", "values": {"volume": 15.69, "a": 5.226, "b": 17.633, "c": 5.182, "β": 99.69}, "magnetic_order": "none", "vCPU_hours": 0.89, "longest_run": "Our DFT code, r²SCAN+D4 single point (30 atoms, 96 k-points, spin-polarised, light settings): 35 s on 16 vCPUs (AMD EPYC)"}, {"method": "r²SCAN+rVV10", "program": "our DFT code", "values": {"volume": 15.77, "a": 5.234, "b": 17.66, "c": 5.192, "β": 99.73}, "magnetic_order": "none", "vCPU_hours": 1.1, "longest_run": "Our DFT code, r²SCAN+rVV10 single point with band energies (15 atoms, 224 k-points, bands at 346 k-points): 37 s on 16 vCPUs (AMD EPYC)"}, {"method": "SCAN", "program": "VASP 6.6.1", "values": {"volume": 15.68, "a": 5.226, "b": 17.633, "c": 5.18, "β": 99.81}, "magnetic_order": "ferromagnetic, undecided"}], "hybrid functionals": [{"method": "B3LYP", "program": "our DFT code", "values": {"volume": 16.41, "a": 5.29, "b": 17.966, "c": 5.265, "β": 100.31}, "magnetic_order": "ferromagnetic, too faint to trust", "vCPU_hours": 25, "longest_run": "Our DFT code, B3LYP relaxation (15 atoms, 60 k-points, 7 steps): 28 min on 16 vCPUs (Intel Xeon)"}, {"method": "HSE06", "program": "our DFT code", "values": {"volume": 15.93, "a": 5.246, "b": 17.733, "c": 5.215, "β": 99.92}, "magnetic_order": "ferromagnetic, too faint to trust", "vCPU_hours": 15, "longest_run": "Our DFT code, HSE06 relaxation (15 atoms, 60 k-points, spin-polarised, 6 steps): 18 min on 16 vCPUs (Intel Xeon)"}, {"method": "HSE06", "program": "VASP 6.6.1", "values": {"volume": 15.9, "a": 5.238, "b": 17.73, "c": 5.214, "β": 99.95}, "magnetic_order": "none"}, {"method": "HSE06+D3", "program": "our DFT code", "values": {"volume": 15.23, "a": 5.171, "b": 17.471, "c": 5.131, "β": 99.68}, "magnetic_order": "ferromagnetic, too faint to trust", "vCPU_hours": 11, "longest_run": "Our DFT code, HSE06+D3 relaxation (15 atoms, 60 k-points, spin-polarised, 5 steps): 14 min on 16 vCPUs (AMD EPYC)"}, {"method": "HSEsol", "program": "our DFT code", "values": {"volume": 15.7, "a": 5.22, "b": 17.644, "c": 5.19, "β": 99.87}, "magnetic_order": "none", "vCPU_hours": 56, "longest_run": "Our DFT code, HSEsol single point (15 atoms, 108 k-points, spin-polarised): 28 min on 16 vCPUs (Intel Xeon)"}, {"method": "PBE0", "program": "our DFT code", "values": {"volume": 15.91, "a": 5.242, "b": 17.734, "c": 5.212, "β": 99.86}, "magnetic_order": "ferromagnetic, too faint to trust", "vCPU_hours": 13, "longest_run": "Our DFT code, PBE0 relaxation (15 atoms, 60 k-points, spin-polarised, 6 steps): 23 min on 16 vCPUs (Intel Xeon)"}, {"method": "r²SCAN0", "program": "our DFT code", "values": {"volume": 15.69, "a": 5.221, "b": 17.644, "c": 5.185, "β": 99.64}, "magnetic_order": "ferromagnetic, too faint to trust", "vCPU_hours": 24, "longest_run": "Our DFT code, r²SCAN0 relaxation (15 atoms, 60 k-points, spin-polarised, 5 steps): 37 min on 16 vCPUs (Intel Xeon)"}, {"method": "r²SCANh", "program": "our DFT code", "values": {"volume": 15.79, "a": 5.234, "b": 17.676, "c": 5.195, "β": 99.68}, "magnetic_order": "ferromagnetic, too faint to trust", "vCPU_hours": 23, "longest_run": "Our DFT code, r²SCANh relaxation (15 atoms, 60 k-points, spin-polarised, 5 steps): 48 min on 16 vCPUs (Intel Xeon)"}]}, "without_a_value": [{"methods": ["PBE+U in our DFT code"], "why": "Our set-up doesn't run it: PBE+U's Hubbard U and elements' energies were fitted to oxides, and don't hold in an alloy."}, {"methods": ["r²SCAN-L in VASP"], "why": "It gave no result. The electrons did not reach self-consistency."}]}